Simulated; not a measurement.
{"formula": "Na2Zn2Si2O7", "space_group": "Ama2", "property": "band gap under pressure", "method": {"name": "r²SCAN, from cells of slightly less and more volume with the shape and atoms relaxed, at 0 K", "program": "dft", "known_error": "In our tests of r²SCAN on nine mostly stiff crystals without moments, the gap's dE/d ln V was on average 1.0 eV from the measured one and its dE/dP 7 meV per GPa, though a soft crystal's error per GPa can be many times that."}, "notes": ["The remaining notes are on the crystal's structure and ground state.", "The gap in r²SCAN is typically 20 to 30% too narrow, by our tests."], "values": {"gap_slope_with_pressure_meV_per_GPa": 36.2, "gap_slope_with_log_volume_eV": -2.48, "least_direct_gap_slope_with_log_volume_eV": -2.61, "hydrostatic_bulk_modulus_GPa": 68.7}, "structure": {"cell": {"a": 13.634, "b": 9.2, "c": 5.089}, "sites": [["Na", "4a", 0, 0, 0], ["Na", "4b", 0.25, 0.0361, 0.0139], ["Zn", "8c", 0.0801, 0.2141, 0.5474], ["Si", "8c", 0.1403, 0.3787, 0.0407], ["O", "4b", 0.25, 0.312, 0.1173], ["O", "8c", 0.0625, 0.2636, 0.1735], ["O", "8c", 0.1271, 0.3875, 0.7266], ["O", "8c", 0.1285, 0.036, 0.6785]], "relaxed_in": "r²SCAN", "starting_structure": "a calculated one from the Materials Project"}, "ground_state": {"method": "r²SCAN", "program": "dft", "energy_above_hull_meV_per_atom": 0, "band_gap_eV": 4.06, "magnetic_order": "none"}, "notes_on_the_results": {"notes": ["With 2% less and more volume (steps of 0.02 in ln V), and the shape and atoms relaxed, the pressure changes by +1.46 and −1.29 GPa, which is a bulk modulus of 68.7 GPa. Each 1% of volume changes a by 0.24%, b by 0.52% and c by 0.24%.", "The r²SCAN gap changes by +51 meV when squeezed and by −48 meV when stretched, so dE/d ln V is −2.48 eV and dE/dP is 36.2 meV per GPa.", "The least direct gap changes by +53 meV when squeezed and by −51 meV when stretched, so its dE/d ln V is −2.61 eV and its dE/dP is 38.1 meV per GPa."]}, "run_times": {"this_property": ["r²SCAN relaxation in a fixed cell, 6 runs (26 atoms, 120 k-points): from 15 s (1 step) to 44 s (5 steps) on 16 vCPUs (AMD EPYC), summing to 3.3 min.", "r²SCAN single point with band energies, 3 runs (26 atoms, 30 k-points, bands at 29 k-points): 10 to 14 s each on 16 vCPUs (AMD EPYC), summing to 35 s.", "Together these used 62 vCPU-minutes."]}}